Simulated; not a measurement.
{"formula": "Zn2Ga5Al2", "space_group": "Ima2", "property": "plasma frequency and Fermi velocity", "method": {"name": "r²SCAN", "program": "The DFT code and BoltzTraP2 26.3.1", "known_error": "In our tests on 28 metals, its plasma frequencies missed the measured ones by 13% in the median and were mostly too high, most of all in the magnets Fe and FeSn, at 1.7 and 2.6 times the measured."}, "notes": ["BoltzTraP2 interpolated the bands from 6336 irreducible k-points. The sums over the Fermi surface are at 300 K, without spin–orbit coupling. The plasma frequency is Drude's, unscreened. All electrons are taken to have one mean free path λ, which isn't calculated. Correlations that make electrons heavier are left out."], "caution": "The crystal's structure or ground state is in some doubt; see the notes after the results.", "structure": {"cell": {"a": 13.695, "b": 7.97, "c": 5.787}, "sites": [["Zn", "4a", 0, 0, 0], ["Zn", "4b", 0.25, 0.0348, 0.0393], ["Ga", "4b", 0.25, 0.7863, 0.3412], ["Ga", "8c", 0.0492, 0.7092, 0.8295], ["Ga", "8c", 0.1448, 0.2817, -0.1623], ["Al", "8c", 0.1428, 0.5276, 0.1524]], "relaxed_in": "r²SCAN", "starting_structure": "a calculated one from the Alexandria database"}, "values": {"plasma_frequency_eV": 6.14, "rms_fermi_velocity_1e5_m_per_s": 8.88, "resistivity_times_mean_free_path_1e-16_ohm_m2": 12.4, "lowest_plasma_frequency_eV": 5.4, "highest_plasma_frequency_eV": 6.88, "resistivity_times_mean_free_path_along_best_axis_1e-16_ohm_m2": 10.3, "resistivity_times_mean_free_path_along_worst_axis_1e-16_ohm_m2": 14.9}, "ground_state": {"method": "r²SCAN", "program": "dft", "energy_above_hull_meV_per_atom": 99, "magnetic_order": "none"}, "notes_on_the_results": {"notes": ["The plasma frequency is 6.88 eV along c, 6.03 along b and 5.40 along a, with a root mean square of 6.14. On their own k-mesh, these sums have 0.32 states per eV and atom at the Fermi level.", "The resistivity times λ is 10.3 × 10⁻¹⁶ Ω m² along c, 12.8 along b and 14.9 along a, with a harmonic mean of 12.4.", "The remaining notes are on the crystal's structure and ground state.", "The crystal's relaxation moved far from the starting structure."]}, "run_times": {"this_property": ["r²SCAN single point with band energies, 15 runs (18 atoms, 135 k-points): from 25 s (bands at 51 k-points) to 4.1 min (bands at 1,584 k-points) on 16 vCPUs (Intel Xeon), summing to 32 min.", "BoltzTraP2, band interpolation and Boltzmann transport, 5 runs (18 atoms, 9 bands): from 7 s (51 irreducible k-points) to 44 s (2,084 irreducible k-points) on 4 vCPUs (AMD EPYC), summing to 97 s.", "BoltzTraP2, band interpolation and Boltzmann transport (18 atoms, 9 bands, 6,336 irreducible k-points): 2.3 min on 32 vCPUs (AMD EPYC).", "Together these used 9.9 vCPU-hours."]}}